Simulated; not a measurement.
{"formula": "ZrNiIn5", "space_group": "P4/mmm", "property": "orbital make-up of the electronic states", "method": {"name": "r²SCAN, with Löwdin's projections of the states", "program": "our DFT code", "known_error": "In our tests on 61 crystals, our DFT code and VASP agreed within 0.05 eV on a centre and 1 point on a share nine times in ten, but another choice of orbitals often changes a share by 10 to 60% of itself, and typically moves a centre by 0.1 eV, or by 0.3 for an early metal's d and 0.7 for a metal's p."}, "notes": ["Our DFT code projects the states on free atoms' orbitals, made orthogonal by Löwdin's method, and our own script averages over energy, so counts and shares are approximate.", "A shell's centre is the mean energy of the middle 80% of its filled states, over all its element's atoms, and its marks are the means around their 10% and 90% points. Its count includes its share of the bonds, so a formally empty shell has one too.", "Energies are from the Fermi level, and states are counted down to −12 eV, or −17 for Zr 4d, In 5s and In 5p. A shell may have gaps between its marks, so its centre is a mean and needn't be a level. Weight in a distant band can pull a mark far out, and the centre too.", "Densities of states are of both spins, and are converged to about 5%, except beside narrow peaks and in dips. Those at the Fermi level are averaged over about 0.1 eV, so beside a steep edge they take in its tail.", "The rest of the states lies in shells that aren't named, such as most elements' outer s, or in no orbital, as between the atoms. Most metals' empty p shells aren't projected on, so their neighbours' counts and shares take in part of that weight.", "These states are calculated without spin–orbit coupling, which would split In 5p."], "structure": {"cell": {"a": 4.487, "c": 7.328}, "sites": [["Zr", "1a", 0, 0, 0], ["Ni", "1b", 0, 0, 0.5], ["In", "1c", 0.5, 0.5, 0], ["In", "4i", 0, 0.5, 0.3007]], "relaxed_in": "r²SCAN", "starting_structure": "a calculated one from the Alexandria database"}, "values": {"filled_shells": {"Zr 4d": {"electrons_per_atom": 3.3, "centre_eV": -2.36, "lower_mark_eV": -5.8, "upper_mark_eV": -0.5}, "Ni 3d": {"electrons_per_atom": 8.9, "centre_eV": -2.23, "lower_mark_eV": -3.2, "upper_mark_eV": -1.3}, "In 5s": {"electrons_per_atom": 1.1, "centre_eV": -6.29, "lower_mark_eV": -9.4, "upper_mark_eV": -2.5}, "In 5p": {"electrons_per_atom": 2.1, "centre_eV": -3.91, "lower_mark_eV": -8.2, "upper_mark_eV": -1.1}}, "states_at_the_fermi_level_per_eV_per_atom": 0.44, "mean_states_per_eV_per_atom_in_ranges_from_the_fermi_level": {"−1.5 to 0 eV": 0.38, "−0.3 to 0 eV": 0.44, "0 to 0.3 eV": 0.52, "0 to 1.5 eV": 0.62}, "shares_at_the_fermi_level_percent": {"In 5p": 37, "Zr 4d": 26, "In 5s": 16, "Ni 3d": 16, "the rest": 5}, "states_at_the_fermi_level_per_eV_per_atom_of_its_element": {"Zr 4d": 0.79, "Ni 3d": 0.49, "In 5s": 0.099, "In 5p": 0.23}}, "ground_state": {"method": "r²SCAN", "program": "our DFT code", "energy_above_hull_meV_per_atom": 52, "magnetic_order": "none"}, "notes_on_the_results": {"notes": ["Within 1.5 eV of the Fermi level the density of states, per eV and atom and averaged over about 0.1 eV, is highest (0.74) at +1.30 eV. Within 1.5 eV of the Fermi level it is lowest (0.30) at −0.60 eV."]}, "run_times": {"this_property": ["Our DFT code, r²SCAN single point with density of states (7 atoms, 320 k-points, 2,025-point k-mesh for the density of states): 38 s on 4 vCPUs (AMD EPYC)."]}}